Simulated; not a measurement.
{"formula": "Pd3Au4Al4", "space_group": "Immm", "property": "Mössbauer parameters", "of": {"nucleus": "197Au"}, "method": {"name": "r²SCAN", "program": "dft", "known_error": "Those of linear gold(I) were 11 to 38% too small, and those of square-planar gold(III) up to 1.9 mm/s off, most of all where the measured one is near zero."}, "notes": ["Spin–orbit coupling is left out, which can move the gradients at and beside Au. In our tests it moved some heavy elements' by next to nothing, and Bi's in Bi₂Se₃ by over half."], "structure": {"cell": {"a": 2.97, "b": 7.392, "c": 15.913}, "sites": [["Pd", "2a", 0, 0, 0], ["Pd", "4j", 0.5, 0, 0.405], ["Au", "8l", 0, 0.3133, 0.3443], ["Al", "4h", 0, 0.206, 0.5], ["Al", "4i", 0, 0, 0.2659]], "relaxed_in": "r²SCAN", "starting_structure": "a calculated one from the Alexandria database"}, "values": {"sites": {"Au": {"isomer_shift_mm_per_s": null, "quadrupole_splitting_mm_per_s": -2.09, "Vzz_1e21_V_per_m2": -18.8, "asymmetry": 0.53, "Vzz_axis": "at 52° to its shortest bond (to Al)"}}}, "ground_state": {"method": "r²SCAN", "program": "dft", "energy_above_hull_meV_per_atom": 68, "magnetic_order": "none"}, "notes_on_the_results": {"notes": ["The parameters are for atoms at rest. Velocities are for the γ ray of 77.3 keV. The splitting has the sign of eQVzz, for the ground level's tabulated quadrupole moment Q of +547 mb (Stone, IAEA, INDC(NDS)-0833, 2021).", "At Au the isomer shift comes out as +2.15 mm/s.", "By Löwdin's projections in the DFT code, Au's d orbitals hold 9.65 electrons, and dxy + dx²−y² − (dxz + dyz)/2 − dz² is +0.05, with z along the axis of Vzz. These counts move charge from anions to cations, so they compare only between sites with like neighbours, and to about 0.03 electron. A positive imbalance makes Vzz more positive, but uneven p orbitals, which aren't counted, often outweigh it.", "The isomer shift is against a source in Pt, from the density at the nucleus by a straight line that is fitted to the measured shifts of 12 sites. It misses those by nearly a fifth of their range, so the shift isn't given as a value."]}, "run_times": {"this_property": ["r²SCAN single point with electric field gradients (11 atoms, 1,080 k-points): 3.3 min on 4 vCPUs (Intel Xeon).", "r²SCAN single point with electric field gradients on a coarser k-mesh as a check (11 atoms, 648 k-points): 36 s on 4 vCPUs (Intel Xeon).", "r²SCAN single point (11 atoms, 648 k-points): 12 s on 16 vCPUs (AMD EPYC).", "Together these used 19 vCPU-minutes."]}}